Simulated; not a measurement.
{"formula": "CaMg(CO3)2", "space_group": "R-3", "property": "shifts of the vibrations at Γ with pressure", "method": {"name": "harmonic modes at Γ, from force constants by perturbation theory in r²SCAN, in cells with 2% less and more volume, with the shape and atoms relaxed", "program": "The DFT code, with our own scripts for the modes and their slopes", "known_error": "In our tests on 14 insulators without moments, half of 62 measured slopes, all under 10 cm⁻¹ per GPa, were met within 0.4, and nine in ten within 1.1."}, "notes": ["A Grüneisen parameter is −d ln ν/d ln V, and a slope is that times the frequency over the bulk modulus, both at zero pressure and 0 K.", "In our tests, two codes' Grüneisen parameters differed by up to 0.15 for lines above 170 cm⁻¹, and mostly by up to 0.4 for those from 90 to 150, and none under 90 was compared. For a line near 90 cm⁻¹ that pressure softens fast, they were −5.9 and −4.4.", "Polar modes are taken at their transverse frequencies.", "The remaining notes are on the crystal's structure and ground state.", "The gap in r²SCAN is typically 20 to 30% too narrow, by our tests."], "values": {"highest_mode_slope_cm-1_per_GPa": 5.4, "highest_mode_gruneisen_parameter": 0.35, "least_gruneisen_parameter_of_modes_from_50_cm-1": -1.1, "modes": [{"frequency_cm-1": 152, "symmetry": "Eu", "allowed_in": "infrared", "gruneisen_parameter": -0.3, "slope_cm-1_per_GPa": -0.5, "kinetic_energy_and_motion": "O 60%, Ca 36%"}, {"frequency_cm-1": 154, "symmetry": "Au", "allowed_in": "infrared", "gruneisen_parameter": -1.1, "slope_cm-1_per_GPa": -1.8, "kinetic_energy_and_motion": "O 69%, Ca 26%; turns CO₃ groups"}, {"frequency_cm-1": 182, "symmetry": "Eg", "allowed_in": "Raman", "gruneisen_parameter": 1.65, "slope_cm-1_per_GPa": 3.2, "kinetic_energy_and_motion": "O 84%, C 16%; shifts CO₃ groups"}, {"frequency_cm-1": 231, "symmetry": "Ag", "allowed_in": "Raman", "gruneisen_parameter": 0.98, "slope_cm-1_per_GPa": 2.4, "kinetic_energy_and_motion": "O 93%; turns CO₃ groups"}, {"frequency_cm-1": 259, "symmetry": "Eu", "allowed_in": "infrared", "gruneisen_parameter": 1.91, "slope_cm-1_per_GPa": 5.2, "kinetic_energy_and_motion": "Ca 39%, O 39%, Mg 21%"}, {"frequency_cm-1": 307, "symmetry": "Eg", "allowed_in": "Raman", "gruneisen_parameter": 1.82, "slope_cm-1_per_GPa": 5.9, "kinetic_energy_and_motion": "O 97%; turns CO₃ groups"}, {"frequency_cm-1": 317, "symmetry": "Au", "allowed_in": "infrared", "gruneisen_parameter": 1.96, "slope_cm-1_per_GPa": 6.5, "kinetic_energy_and_motion": "Ca 51%, O 41%"}, {"frequency_cm-1": 346, "symmetry": "Ag", "allowed_in": "Raman", "gruneisen_parameter": 1.82, "slope_cm-1_per_GPa": 6.7, "kinetic_energy_and_motion": "O 83%, C 17%; shifts CO₃ groups"}, {"frequency_cm-1": 356, "symmetry": "Eu", "allowed_in": "infrared", "gruneisen_parameter": 2.35, "slope_cm-1_per_GPa": 8.9, "kinetic_energy_and_motion": "Mg 63%, O 31%; stretches Mg–O"}, {"frequency_cm-1": 368, "symmetry": "Au", "allowed_in": "infrared", "gruneisen_parameter": 1.86, "slope_cm-1_per_GPa": 7.3, "kinetic_energy_and_motion": "Mg 78%, O 17%; stretches Mg–O"}, {"frequency_cm-1": 723, "symmetry": "Eg", "allowed_in": "Raman", "gruneisen_parameter": 0.3, "slope_cm-1_per_GPa": 2.3, "kinetic_energy_and_motion": "O 93%; bends CO₃ groups"}, {"frequency_cm-1": 726, "symmetry": "Eu", "allowed_in": "infrared", "gruneisen_parameter": 0.34, "slope_cm-1_per_GPa": 2.6, "kinetic_energy_and_motion": "O 91%; bends CO₃ groups"}, {"frequency_cm-1": 863, "symmetry": "Au", "allowed_in": "infrared", "gruneisen_parameter": -0.03, "slope_cm-1_per_GPa": -0.3, "kinetic_energy_and_motion": "C 79%, O 21%; bends CO₃ groups"}, {"frequency_cm-1": 870, "symmetry": "Ag", "allowed_in": "Raman", "gruneisen_parameter": -0.02, "slope_cm-1_per_GPa": -0.2, "kinetic_energy_and_motion": "C 76%, O 24%; bends CO₃ groups"}, {"frequency_cm-1": 1105, "symmetry": "Ag", "allowed_in": "Raman", "gruneisen_parameter": 0.33, "slope_cm-1_per_GPa": 3.8, "kinetic_energy_and_motion": "O 100%; stretches C–O symmetrically"}, {"frequency_cm-1": 1105, "symmetry": "Au", "allowed_in": "infrared", "gruneisen_parameter": 0.33, "slope_cm-1_per_GPa": 3.9, "kinetic_energy_and_motion": "O 100%; stretches C–O symmetrically"}, {"frequency_cm-1": 1431, "symmetry": "Eu", "allowed_in": "infrared", "gruneisen_parameter": 0.33, "slope_cm-1_per_GPa": 5.0, "kinetic_energy_and_motion": "C 73%, O 27%; stretches C–O antisymmetrically"}, {"frequency_cm-1": 1453, "symmetry": "Eg", "allowed_in": "Raman", "gruneisen_parameter": 0.35, "slope_cm-1_per_GPa": 5.4, "kinetic_energy_and_motion": "C 74%, O 26%; stretches C–O antisymmetrically"}], "bulk_modulus_GPa": 95, "percent_change_of_axes_for_1_percent_of_volume": {"a": 0.21, "c": 0.58}}, "measured": ["Measured: bulk modulus 94.8 GPa (Voigt-Reuss-Hill average of ultrasonic constants).", "Measured: bulk modulus 94 GPa (single crystal, single-crystal X-ray compression).", "Measured: bulk modulus 94.9 GPa (dolomite, isotropic polycrystal average)."], "structure": {"cell": {"a": 4.81, "c": 15.937}, "sites": [["Ca", "3a", 0, 0, 0], ["Mg", "3b", 0, 0, 0.5], ["C", "6c", 0, 0, 0.2427], ["O", "18f", 0.0342, 0.2826, 0.2437]], "relaxed_in": "r²SCAN", "starting_structure": "a measured one from the Crystallography Open Database"}, "ground_state": {"method": "r²SCAN", "program": "dft", "energy_above_hull_meV_per_atom": 0, "magnetic_order": "none"}, "notes_on_the_results": {"notes": ["This crystal's measured slopes, matched by symmetry and frequency, are as quoted by Zhuravlev and Atuchin (PMC8197213). A measured slope is often that of a straight line over several GPa, which can differ much from the slope at zero pressure, and from one experiment to another.", "A separate calculation of its harmonic spectrum, by frozen waves, found no imaginary mode at its own wavevectors."]}, "run_times": {"this_property": ["r²SCAN relaxation in a fixed cell, 5 runs (10 atoms, 432 k-points): from 5 s (2 steps) to 9 s (5 steps) on 16 vCPUs (AMD EPYC), summing to 36 s.", "r²SCAN DFPT Γ-point phonons with their ground state, 3 runs (10 atoms, 98 k-points): 8 to 12 s each on 16 vCPUs, summing to 30 s.", "Together these used 18 vCPU-minutes."]}}